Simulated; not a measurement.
{"formula": "Na3La2YS6", "space_group": "C2/m", "property": "Bader charges", "method": {"name": "r²SCAN, with Bader's analysis of the density", "program": "our DFT code", "known_error": "In our tests on over 100 crystals, our DFT code's and VASP's mean charges of an element differed by 0.01 e in the median, and by about 0.3 e at most, in perchlorates, where our DFT code's match a calculation with all the electrons."}, "notes": ["A Bader charge is not an oxidation state: in a salt it's usually smaller, and in an alloy it also counts how the atoms share the space.", "Our own script averages the atoms' charges, and gives any maximum of the density on a bond between two like atoms of a non-metal or metalloid to those atoms.", "The remaining notes are on the crystal's structure and ground state.", "The gap in r²SCAN is typically 20 to 30% too narrow, by our tests."], "values": {"mean_charges_e": {"Na": 0.87, "La": 1.91, "Y": 2.04, "S": -1.41}, "mean_basin_volumes_Å3": {"Na": 9.7, "La": 21.0, "Y": 14.7, "S": 34.9}}, "structure": {"cell": {"a": 7.175, "b": 12.431, "c": 7.041, "beta": 109.87}, "sites": [["Na", "2a", 0, 0, 0], ["Na", "4g", 0, 0.335, 0], ["La", "4h", 0, 0.1667, 0.5], ["Y", "2d", 0, 0.5, 0.5], ["S", "4i", 0.2565, 0, 0.732], ["S", "8j", 0.2386, 0.3395, 0.7345]], "relaxed_in": "r²SCAN", "starting_structure": "a calculated one from the Alexandria database"}, "ground_state": {"method": "r²SCAN", "program": "our DFT code", "energy_above_hull_meV_per_atom": 7, "magnetic_order": "none"}, "run_times": {"this_property": ["Our DFT code, r²SCAN single point with Bader charges (12 atoms, 135 k-points): 32 s on 4 vCPUs (Intel Xeon)."]}}